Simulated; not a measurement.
{"material": "amorphous Nb₅₉Ta₄₁ oxide", "family": "optical oxide films and glasses", "design": {"base": "Ta", "second": "Nb", "second_percent": 59, "third": null, "third_percent": 0, "fourth": null, "fourth_percent": 0}, "nominal_atomic_percent": {"Nb": 16.86, "O": 71.43, "Ta": 11.71}, "method": "One cell of this glass, which learned potentials quenched from the melt and DFT then relaxed. One cell's values scatter about the glass's. Springs kept the hot anions from pairing. So fast a quench leaves more disorder than a real glass has, and the composition may really crystallise or unmix. VASP then calculated the cells in r²SCAN+rVV10 at one k-point, without spin. A cell counts as relaxed if no force is over 0.15 eV/Å. A learned potential proposes how the ions follow a strain or a field, and directions in which it slides are pinned. That can leave one cell's modulus a fifth too high. The moduli are Voigt's averages, an upper bound. Neighbours are counted within 1.32 times the cation's usual distance to its three nearest anions, and their means are over the cations. The mean bond length averages each kind of bond's median. The formation energy is from the elements' crystals and molecules, whose runs had their own cutoff and k-meshes, with no correction. The electrons' responses are plain r²SCAN's. The spectrum is of independent electrons on a finer mesh, with the empty bands raised by HSE06's shift. Tauc's line is fitted where α is 30,000 to 200,000 per cm, and no gap is given where it ends well below the cells' lowest transitions. The index is at 633 nm, from ε∞ in a finite field, with that spectrum's dispersion.", "check_against_measurements": {"summary": "Against measurements on dense films and bulk glasses of oxides and oxynitrides, this method's mean error, and its root-mean-square error in a change, were: density 1% low and 5% (45 cases); Young's modulus 18% low and 21% (29 cases); index 1% high and 3% (34 cases); dielectric constant κ 3% low and 37% (76 cases); Tauc gap 13% low and 23% (31 cases, and 1 with no value). Over amorphous materials of all sorts, they were 1% high and 2% for 50 bond lengths, and 1% high and 13% for 53 coordination numbers. No formation energy or thermal conductivity was compared.", "properties": {"density": {"bar": "met", "least_change_taken_as_resolved": "12%"}, "Young's modulus": {"bar": "missed, with an error in a change of 21% (23% among films), against a bar of 11% and 64% for predicting no change", "least_change_taken_as_resolved": "26%"}, "refractive index": {"bar": "missed, with an error in a change of 4.1% among films, against a bar of 3.5% and 19% for predicting no change", "least_change_taken_as_resolved": "7%"}, "dielectric constant κ": {"bar": "missed, with an error in a change of 37% (45% among films), against a bar of 15% and 90% for predicting no change", "least_change_taken_as_resolved": "57%"}, "Tauc gap": {"bar": "missed, with an error in a change of 23%, against a bar of 9% and 39% for predicting no change", "least_change_taken_as_resolved": "26%"}, "mean bond length": {"bar": "missed, with an error in a change of 2.7% among films, against a bar of 2% and 22% for predicting no change", "least_change_taken_as_resolved": "4%"}, "mean coordination number": {"bar": "missed, with an error in a change of 13% (15% among films), against a bar of 10% and 69% for predicting no change", "least_change_taken_as_resolved": "17%"}}}, "atoms_in_the_cell": {"Nb": 17, "O": 70, "Ta": 11}, "density_g_per_cm3": 5.603, "youngs_modulus_gpa": 78.738, "mean_coordination": 5.5, "mean_bond_length_angstrom": 1.948, "formation_energy_ev_per_atom": -2.906, "static_dielectric_constant": 20.466, "refractive_index": 2.144, "tauc_gap_ev": 4.333, "bulk_modulus_gpa": 55.605, "shear_modulus_gpa": 31.146, "electronic_dielectric_constant": 4.374, "hse06_gap_between_levels_at_gamma_ev": 4.374, "failures": [], "structure_from_the_learned_potential": {"cubic_cell_side_angstrom": 11.239, "positions_angstrom": {"Nb": [[10.911, 6.847, 1.607], [9.637, 6.201, 4.412], [0.989, 4.027, 9.052], [3.945, 11.166, 2.894], [6.86, 9.104, 2.927], [9.368, 2.591, 9.062], [6.333, 3.71, 7.113], [2.324, 6.49, 4.427], [7.966, 10.718, 10.702], [6.042, 4.358, 2.168], [2.663, 3.167, 5.784], [0.28, 9.106, 5.589], [6.692, 7.563, 8.339], [4.976, 1.183, 9.462], [0.874, 1.862, 2.938], [2.538, 10.455, 10.3], [1.571, 7.191, 10.214]], "O": [[3.139, 1.158, 10.432], [10.379, 4.743, 8.984], [7.886, 7.623, 2.254], [7.76, 9.704, 4.45], [8.402, 1.134, 9.455], [11.19, 2.009, 4.645], [10.951, 7.885, 10.093], [3.68, 11.026, 8.543], [1.539, 8.345, 1.141], [5.566, 2.034, 7.925], [1.026, 10.73, 0.116], [6.695, 5.618, 1.097], [2.402, 3.715, 10.265], [9.575, 10.169, 9.96], [7.184, 3.227, 5.719], [4.01, 6.599, 5.327], [10.327, 8.735, 1.651], [1.879, 0.23, 2.602], [10.652, 0.38, 2.296], [3.99, 0.267, 4.698], [6.183, 11.132, 10.034], [9.031, 6.51, 0.049], [1.736, 2.753, 1.475], [4.082, 1.377, 1.696], [2.053, 8.879, 9.383], [8.91, 6.872, 8.414], [6.11, 5.704, 7.053], [0.617, 6.703, 3.232], [5.18, 8.214, 8.786], [11.197, 2.412, 9.55], [2.641, 1.446, 6.662], [10.334, 4.948, 5.345], [5.725, 7.991, 3.875], [10.093, 7.97, 5.094], [8.687, 1.31, 3.974], [3.257, 6.953, 11.042], [7.512, 9.557, 0.961], [7.803, 6.174, 4.813], [10.905, 8.935, 7.51], [7.974, 9.277, 7.805], [2.121, 9.92, 6.26], [1.551, 5.947, 8.891], [0.682, 9.511, 3.761], [4.337, 4.048, 1.455], [5.411, 10.502, 6.564], [5.122, 2.602, 10.61], [5.701, 5.082, 3.813], [10.471, 2.875, 2.233], [2.407, 2.425, 4.048], [4.358, 3.655, 6.167], [3.423, 9.36, 2.785], [8.795, 3.67, 10.667], [1.547, 3.642, 7.369], [7.594, 8.551, 10.036], [8.046, 0.416, 6.359], [7.816, 3.942, 8.375], [7.402, 3.019, 2.203], [0.644, 5.941, 0.316], [1.948, 4.801, 4.941], [9.796, 2.308, 7.178], [3.701, 9.796, 0.235], [9.679, 5.751, 2.498], [3.255, 6.642, 2.694], [8.407, 0.73, 0.816], [10.608, 10.875, 5.805], [1.435, 7.547, 5.658], [5.481, 7.961, 1.105], [6.511, 8.034, 6.332], [5.775, 10.654, 2.64], [6.864, 6.184, 9.848]], "Ta": [[0.452, 10.023, 1.918], [7.166, 10.044, 6.264], [3.548, 7.963, 1.416], [9.745, 8.563, 8.861], [5.927, 6.546, 5.199], [8.934, 1.87, 2.237], [8.69, 5.357, 9.805], [7.251, 7.477, 0.435], [3.492, 11.035, 6.57], [3.339, 2.736, 0.464], [9.735, 1.242, 5.639]]}}, "structure_relaxed_by_dft": {"cubic_cell_side_angstrom": 11.16, "positions_angstrom": {"Nb": [[10.821, 6.782, 1.497], [9.566, 6.176, 4.305], [0.982, 4.003, 8.941], [3.904, 11.128, 2.863], [6.833, 9.068, 2.921], [9.334, 2.534, 9.041], [6.257, 3.684, 7.07], [2.252, 6.43, 4.391], [7.921, 10.613, 10.608], [5.968, 4.31, 2.172], [2.639, 3.111, 5.686], [0.243, 9.047, 5.576], [6.652, 7.514, 8.272], [4.953, 1.136, 9.388], [0.857, 1.869, 2.874], [2.469, 10.414, 10.227], [1.606, 7.116, 10.103]], "O": [[3.118, 1.167, 10.352], [10.294, 4.686, 8.928], [7.851, 7.558, 2.3], [7.739, 9.694, 4.426], [8.331, 1.066, 9.345], [0.025, 2.048, 4.633], [10.888, 7.788, 10.129], [3.641, 10.935, 8.498], [1.499, 8.277, 1.152], [5.524, 1.988, 7.849], [0.94, 10.667, 0.089], [6.7, 5.569, 1.15], [2.43, 3.709, 10.124], [9.577, 10.103, 9.921], [7.164, 3.232, 5.699], [3.94, 6.554, 5.285], [10.205, 8.679, 1.618], [1.87, 0.221, 2.523], [10.571, 0.42, 2.265], [4.016, 0.263, 4.674], [6.126, 10.972, 9.961], [8.979, 6.439, 0.067], [1.728, 2.774, 1.446], [4.084, 1.444, 1.696], [2.029, 8.824, 9.303], [8.829, 6.777, 8.384], [6.063, 5.685, 7.029], [0.536, 6.69, 3.203], [5.165, 8.201, 8.744], [0.001, 2.351, 9.5], [2.615, 1.419, 6.62], [10.22, 4.913, 5.26], [5.675, 7.952, 3.854], [9.966, 7.943, 5.09], [8.653, 1.343, 3.955], [3.269, 6.92, 10.944], [7.49, 9.454, 0.968], [7.728, 6.129, 4.735], [10.835, 8.849, 7.513], [7.979, 9.22, 7.77], [2.111, 9.815, 6.205], [1.554, 5.908, 8.742], [0.631, 9.477, 3.751], [4.274, 4.134, 1.379], [5.408, 10.44, 6.577], [5.13, 2.565, 10.537], [5.617, 5.012, 3.82], [10.395, 2.913, 2.215], [2.477, 2.349, 3.965], [4.328, 3.635, 6.117], [3.388, 9.293, 2.818], [8.773, 3.582, 10.654], [1.476, 3.585, 7.255], [7.612, 8.484, 9.971], [8.008, 0.483, 6.338], [7.724, 3.903, 8.383], [7.297, 2.955, 2.19], [0.709, 5.834, 0.285], [1.889, 4.718, 4.843], [9.738, 2.382, 7.149], [3.624, 9.771, 0.277], [9.632, 5.648, 2.412], [3.189, 6.577, 2.66], [8.338, 0.7, 0.795], [10.556, 10.844, 5.831], [1.366, 7.463, 5.637], [5.445, 7.896, 1.11], [6.486, 8.001, 6.292], [5.712, 10.565, 2.556], [6.79, 6.143, 9.834]], "Ta": [[0.426, 9.932, 1.897], [7.165, 10.009, 6.245], [3.518, 7.936, 1.434], [9.685, 8.468, 8.869], [5.867, 6.51, 5.161], [8.876, 1.868, 2.2], [8.579, 5.262, 9.743], [7.22, 7.416, 0.468], [3.481, 10.937, 6.522], [3.338, 2.77, 0.428], [9.695, 1.299, 5.618]]}}, "run_times": ["melt and quench on the learned potential PET-MAD-S 1.6 (with VASP's single points, to correct its pressure), 6 runs (98 atoms): 3,402 to 9,031 s each on 4 vCPUs (AMD EPYC, Intel Xeon).", "r²SCAN+rVV10 relaxation in VASP, 6 runs (98 atoms): 606 to 1,140 s each on 16 vCPUs (AMD EPYC, Intel Xeon).", "r²SCAN response to a field in VASP, 4 runs (98 atoms): 2,530 to 7,591 s each on 16 vCPUs (AMD EPYC).", "r²SCAN+rVV10 force constants in VASP, 4 runs (98 atoms): 574 to 782 s each on 16 vCPUs (AMD EPYC, Intel Xeon).", "r²SCAN+rVV10 elastic constants in VASP, 6 runs (98 atoms): 989 to 1,496 s each on 16 vCPUs (AMD EPYC).", "HSE06 levels in VASP, 4 runs (98 atoms): 254 to 337 s each on 16 vCPUs (AMD EPYC).", "r²SCAN optical spectrum in VASP, 4 runs (98 atoms): 640 to 1,044 s each on 16 vCPUs (AMD EPYC).", "r²SCAN response to a field in VASP (again, by damped steps, as the Born charges had missed their sum rule) (98 atoms): 3,090 s on 16 vCPUs (Intel Xeon)."]}